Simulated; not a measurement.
{"material": "amorphous SiO₂/largely crystalline HfO₂ with an oxide layer of 75% Li and 25% Ca", "family": "dipole layers between amorphous silica and largely crystalline hafnia", "design": {"dopant": "Li", "codopant": "Ca", "share": 25}, "added_cations_1e14_per_cm2": {"Ca": 1.81, "Li": 5.44}, "method": "Learned potentials made this structure. NEP89 quenched the two films, and PET-MAD relaxed them, and then, with every mass set to 25 u, melted the middle of the stack at 5000 K, held it at 3200 K for 4.5 ps, cooled it to 1400 K in 9 ps and then to 100 K, and relaxed it. r²SCAN at 500 eV (PAW, Γ point, dipole correction) then relaxed it for up to 12 steps, towards 0.12 eV/Å. Atoms tagged 0 stayed where the potentials put them, and those tagged 2 moved as one body. The undoped stacks' and crystalline oxides' values were calculated beforehand in the DFT code, with the same PAW files. A threshold shift is the vacuum step of a blank, which is the same stack with a layer of HfO₂, less this stack's.", "check_against_measurements": "This method missed its check: for six elements, differences between mean shifts were 0.32 V off, where 0.25 was allowed and predicting no change gives 0.44. That supports a large change's direction, and not its size. The other quantities are unchecked. No measured shift was compared for Ca. No measured shift was compared for Li.", "limits": "There is no silicon channel, gate metal or fixed charge, and the layer was put at the interface by hand. The potentials have no explicit long-range electrostatics. PET-MAD's energies favour large dipoles more than r²SCAN's do, so it probably exaggerates differences between layers. The slab's free faces can set its gap. The melt's height is fixed by an assumed volume for each oxide, which the added thickness mostly repeats.", "note": "This is one small glass. Its step scatters from glass to glass by 0.6 to 1.2 V, depending on the layer, so only the mean of many is a prediction. A state's shares are as the DFT code divides it among the atoms, and another division would give other shares.", "zero_of_the_shifts": "The blank only adds HfO₂ to HfO₂, which should shift nothing, yet its vacuum step lies 0.26 ± 0.05 V from that of the stack with no layer, for an unknown cause. So the zero of these shifts is unsure by about that much, and those from the blank were mostly more negative than the measured ones.", "threshold_shift_of_all_cells_V": {"mean": -0.872, "standard_error": 0.086, "cells": 127, "mean_from_the_stack_with_no_layer": -0.613}, "r2SCAN": {"vacuum_step_hafnia_less_silica_eV": -0.311, "slab_gap_eV": 4.344, "highest_filled_state_shares": {"O": 0.95, "Si": 0.0, "Hf": 0.04, "Li": 0.0, "Ca": 0.0}, "lowest_empty_state_shares": {"O": 0.41, "Si": 0.01, "Hf": 0.58, "Li": 0.01, "Ca": 0.0}, "threshold_shift_V": -1.239, "largest_force_left_eV_per_angstrom": 0.095, "dopants": {"Ca": {"effective_coordination_number": 4.01, "oxygen_bond_angstrom": 2.287, "share_of_its_oxygens_on_Si": 0.56, "share_of_its_oxygens_on_Hf": 0.67}, "Li": {"effective_coordination_number": 2.88, "oxygen_bond_angstrom": 1.957, "share_of_its_oxygens_on_Si": 0.5, "share_of_its_oxygens_on_Hf": 0.78}}, "Si_O_Si_bridges": 41, "oxygens_on_one_Si": 14, "O_O_bonds": 0}, "structure_from_the_learned_potentials": {"cell_angstrom": [10.5, 10.5, 28.0], "elements": "O O Si O O O O O O O Si O O O Si Si O O Si Si O O Si Si O O Si O Si Si O Si Si Si Si Si O Si Si O Si O Si O O O O O Si O O O O O O Si O O O O O O O Si O O Si O O O O O Hf O O Hf O O O O O Hf Hf Hf O Hf O O O O Hf O O O Hf O O Hf Hf O O O O O O O Hf O O O Hf Hf Hf O O O O O O O O Hf O O O Hf Hf Hf O Hf O Hf O O Hf O O O O Hf Hf Hf O O Li Ca Li Ca Li O Li O Li O O O Li", "tags": "0101110100101101000010010111110001110000000001010000111101111101111110002112122122111122222122111122112112122111211221212211211212222112112212211111111111111", "positions_angstrom": [[8.918, 8.432, 8.493], [3.297, 0.646, 12.255], [9.775, 1.052, 7.259], [7.738, 10.053, 10.274], [9.645, 8.398, 11.044], [5.514, 0.787, 11.117], [4.837, 8.443, 8.091], [7.803, 3.527, 14.796], [6.283, 1.078, 8.707], [0.777, 1.049, 6.672], [3.669, 3.785, 13.996], [5.702, 6.305, 5.663], [0.796, 10.338, 10.935], [4.93, 6.597, 10.12], [7.134, 6.383, 6.535], [3.374, 0.895, 13.874], [3.78, 4.45, 5.408], [2.109, 9.531, 5.547], [1.842, 8.138, 6.388], [5.511, 2.351, 8.061], [3.326, 5.111, 17.033], [2.535, 3.349, 7.361], [4.111, 5.93, 6.058], [7.972, 3.844, 10.519], [6.579, 3.515, 7.838], [4.935, 0.798, 14.383], [0.573, 1.229, 10.104], [6.687, 4.814, 10.753], [5.826, 8.21, 13.209], [8.427, 8.584, 10.033], [4.159, 5.885, 7.682], [8.142, 3.76, 7.56], [2.794, 3.078, 8.93], [10.4, 3.678, 12.206], [0.209, 9.183, 11.987], [9.395, 3.748, 14.995], [8.94, 2.442, 6.96], [2.239, 0.499, 6.245], [9.228, 8.556, 6.902], [8.087, 7.658, 6.133], [5.133, 6.892, 8.526], [8.111, 5.044, 6.535], [3.501, 2.99, 6.097], [4.367, 2.756, 9.13], [4.866, 2.257, 6.587], [0.157, 2.377, 11.221], [2.849, 6.98, 5.74], [8.959, 4.238, 11.704], [3.508, 9.333, 8.42], [3.264, 0.193, 7.526], [6.653, 6.576, 8.077], [2.259, 8.384, 7.957], [7.369, 7.435, 10.471], [5.93, 6.658, 12.576], [1.133, 7.959, 12.607], [4.289, 10.224, 11.354], [0.204, 7.961, 6.445], [2.408, 4.3, 9.829], [7.545, 2.267, 10.686], [5.049, 3.562, 14.898], [4.859, 8.926, 12.08], [2.679, 10.185, 14.682], [8.663, 4.085, 9.071], [6.856, 0.878, 10.198], [3.587, 9.763, 9.973], [10.137, 2.968, 13.694], [6.311, 6.367, 11.028], [1.94, 1.741, 9.409], [0.831, 4.975, 12.373], [9.102, 10.183, 6.65], [2.8, 1.732, 5.314], [9.939, 0.973, 8.879], [10.312, 8.076, 22.259], [7.239, 5.552, 16.768], [1.721, 5.379, 19.085], [6.812, 2.828, 22.261], [9.017, 7.824, 18.261], [1.565, 4.121, 22.633], [3.312, 1.352, 20.872], [5.021, 10.478, 19.105], [10.31, 9.327, 20.675], [3.312, 2.826, 22.259], [3.505, 3.926, 18.6], [10.175, 9.447, 18.421], [10.134, 3.287, 16.387], [8.59, 9.414, 14.697], [8.562, 1.682, 22.686], [3.312, 6.603, 20.874], [6.813, 6.602, 20.873], [8.561, 9.371, 22.633], [8.562, 5.49, 21.161], [8.655, 4.862, 18.954], [10.313, 6.605, 20.87], [1.561, 1.68, 22.684], [4.446, 9.691, 15.856], [0.268, 5.904, 17.113], [1.907, 7.333, 15.428], [8.821, 6.811, 16.512], [3.312, 8.076, 22.26], [5.062, 1.68, 22.685], [1.463, 8.301, 18.39], [9.898, 7.769, 14.85], [10.312, 1.354, 20.873], [2.577, 4.948, 14.361], [7.226, 2.619, 17.222], [5.063, 6.93, 22.685], [6.524, 1.994, 15.322], [6.811, 9.326, 20.677], [10.311, 4.077, 20.679], [7.653, 8.326, 16.031], [6.562, 1.067, 18.411], [6.771, 4.371, 18.338], [6.814, 8.075, 22.26], [10.272, 10.036, 16.516], [1.37, 0.228, 19.018], [5.058, 4.121, 22.634], [8.559, 4.122, 22.635], [3.272, 0.392, 17.066], [6.812, 1.353, 20.874], [5.204, 2.765, 18.599], [8.564, 6.93, 22.686], [5.062, 0.24, 21.16], [7.97, 0.85, 14.592], [2.773, 2.349, 14.31], [3.312, 4.077, 20.675], [0.109, 4.335, 18.333], [2.246, 6.789, 17.285], [1.561, 0.241, 21.158], [6.067, 0.322, 16.624], [5.062, 5.491, 21.161], [5.061, 9.37, 22.634], [8.561, 0.242, 21.16], [6.812, 4.075, 20.677], [7.293, 8.845, 13.269], [3.085, 9.679, 18.599], [1.56, 9.371, 22.631], [1.734, 3.066, 17.96], [3.839, 8.291, 17.279], [3.312, 9.325, 20.676], [10.312, 2.826, 22.261], [0.806, 6.466, 14.027], [1.561, 5.491, 21.161], [1.561, 6.93, 22.686], [8.4, 0.184, 18.958], [2.009, 4.188, 16.007], [2.879, 5.516, 11.443], [1.057, 9.083, 15.156], [1.246, 1.308, 16.616], [4.567, 2.671, 11.206], [4.038, 3.87, 12.437], [9.316, 1.27, 13.278], [5.045, 8.244, 14.596], [7.328, 8.256, 19.137], [9.692, 5.333, 14.772], [5.119, 5.326, 19.053], [10.038, 10.005, 13.216], [6.426, 4.943, 15.092]]}, "structure_after_r2SCAN": {"cell_angstrom": [10.5, 10.5, 28.0], "elements": "O O Si O O O O O O O Si O O O Si Si O O Si Si O O Si Si O O Si O Si Si O Si Si Si Si Si O Si Si O Si O Si O O O O O Si O O O O O O Si O O O O O O O Si O O Si O O O O O Hf O O Hf O O O O O Hf Hf Hf O Hf O O O O Hf O O O Hf O O Hf Hf O O O O O O O Hf O O O Hf Hf Hf O O O O O O O O Hf O O O Hf Hf Hf O Hf O Hf O O Hf O O O O Hf Hf Hf O O Li Ca Li Ca Li O Li O Li O O O Li", "tags": "0101110100101101000010010111110001110000000001010000111101111101111110002112122122111122222122111122112112122111211221212211211212222112112212211111111111111", "positions_angstrom": [[8.918, 8.432, 8.493], [3.297, 0.681, 12.158], [9.775, 1.052, 7.259], [7.763, 10.052, 10.252], [9.662, 8.384, 11.024], [5.539, 0.776, 11.1], [4.837, 8.443, 8.091], [7.82, 3.566, 14.618], [6.283, 1.078, 8.707], [0.777, 1.049, 6.672], [3.717, 3.817, 13.878], [5.702, 6.305, 5.663], [0.842, 10.306, 10.842], [4.942, 6.588, 10.113], [7.134, 6.383, 6.535], [3.403, 0.938, 13.772], [3.78, 4.45, 5.408], [2.109, 9.531, 5.547], [1.842, 8.138, 6.388], [5.511, 2.351, 8.061], [3.375, 5.189, 16.838], [2.535, 3.349, 7.361], [4.111, 5.93, 6.058], [7.978, 3.838, 10.517], [6.579, 3.515, 7.838], [4.978, 0.847, 14.225], [0.596, 1.219, 10.072], [6.692, 4.805, 10.731], [5.878, 8.224, 13.147], [8.437, 8.578, 10.032], [4.159, 5.885, 7.682], [8.142, 3.76, 7.56], [2.794, 3.078, 8.93], [10.43, 3.672, 12.154], [0.272, 9.173, 11.911], [9.403, 3.771, 14.884], [8.94, 2.442, 6.96], [2.239, 0.499, 6.245], [9.228, 8.556, 6.902], [8.087, 7.658, 6.133], [5.133, 6.892, 8.526], [8.111, 5.044, 6.535], [3.501, 2.99, 6.097], [4.367, 2.756, 9.13], [4.866, 2.257, 6.587], [0.17, 2.354, 11.187], [2.849, 6.98, 5.74], [8.976, 4.225, 11.688], [3.508, 9.333, 8.42], [3.264, 0.193, 7.526], [6.653, 6.576, 8.077], [2.259, 8.384, 7.957], [7.379, 7.425, 10.441], [5.978, 6.657, 12.558], [1.207, 7.947, 12.482], [4.306, 10.223, 11.325], [0.204, 7.961, 6.445], [2.398, 4.31, 9.803], [7.56, 2.262, 10.669], [5.089, 3.598, 14.776], [4.882, 8.918, 12.028], [2.74, 10.198, 14.547], [8.663, 4.085, 9.071], [6.878, 0.872, 10.19], [3.586, 9.752, 9.961], [10.195, 2.961, 13.638], [6.329, 6.356, 11.01], [1.955, 1.733, 9.375], [0.841, 4.978, 12.281], [9.102, 10.183, 6.65], [2.8, 1.732, 5.314], [9.939, 0.973, 8.879], [10.347, 8.165, 22.062], [7.256, 5.596, 16.562], [1.77, 5.469, 18.89], [6.847, 2.917, 22.065], [9.07, 7.872, 18.112], [1.6, 4.21, 22.436], [3.347, 1.442, 20.675], [5.051, 10.567, 18.912], [10.345, 9.416, 20.479], [3.347, 2.916, 22.062], [3.554, 4.01, 18.412], [10.211, 9.502, 18.246], [10.09, 3.326, 16.299], [8.645, 9.461, 14.606], [8.597, 1.771, 22.489], [3.347, 6.692, 20.677], [6.848, 6.692, 20.676], [8.596, 9.46, 22.437], [8.597, 5.579, 20.964], [8.685, 4.961, 18.748], [10.348, 6.694, 20.673], [1.596, 1.769, 22.487], [4.515, 9.743, 15.729], [0.321, 5.956, 16.915], [1.943, 7.392, 15.274], [8.853, 6.847, 16.375], [3.347, 8.166, 22.064], [5.097, 1.77, 22.488], [1.498, 8.38, 18.22], [9.906, 7.775, 14.709], [10.346, 1.443, 20.676], [2.621, 4.988, 14.194], [7.261, 2.68, 17.056], [5.098, 7.02, 22.489], [6.57, 2.034, 15.16], [6.846, 9.415, 20.48], [10.346, 4.167, 20.482], [7.698, 8.386, 15.928], [6.606, 1.139, 18.24], [6.8, 4.444, 18.145], [6.848, 8.164, 22.064], [10.296, 10.075, 16.325], [1.39, 0.322, 18.807], [5.093, 4.21, 22.437], [8.594, 4.212, 22.439], [3.322, 0.467, 16.887], [6.847, 1.442, 20.677], [5.23, 2.84, 18.411], [8.599, 7.019, 22.489], [5.097, 0.329, 20.964], [8.019, 0.894, 14.425], [2.807, 2.394, 14.199], [3.347, 4.166, 20.479], [0.145, 4.415, 18.162], [2.304, 6.865, 17.125], [1.596, 0.33, 20.961], [6.132, 0.372, 16.458], [5.097, 5.58, 20.964], [5.096, 9.46, 22.437], [8.596, 0.331, 20.964], [6.847, 4.165, 20.481], [7.336, 8.872, 13.167], [3.112, 9.765, 18.424], [1.595, 9.46, 22.435], [1.782, 3.167, 17.761], [3.889, 8.365, 17.147], [3.347, 9.414, 20.479], [10.347, 2.916, 22.065], [0.826, 6.486, 13.921], [1.596, 5.58, 20.964], [1.596, 7.019, 22.489], [8.459, 0.261, 18.772], [2.046, 4.256, 15.867], [2.887, 5.538, 11.421], [1.104, 9.152, 14.971], [1.265, 1.373, 16.507], [4.633, 2.651, 11.16], [4.102, 3.887, 12.324], [9.423, 1.265, 13.178], [5.101, 8.254, 14.531], [7.362, 8.347, 18.94], [9.716, 5.34, 14.632], [5.153, 5.409, 18.852], [10.139, 10.013, 13.144], [6.459, 4.983, 14.893]]}, "run_times": ["melt and quench of 2 cells with the learned potential PET-MAD, 64 runs (157 atoms): 1,968 to 5,883 s each on 4 vCPUs (AMD EPYC, Intel Xeon).", "r²SCAN relaxation, 127 runs (157 atoms): 94 to 970 s each on 16 vCPUs (AMD EPYC, Intel Xeon).", "HSE06 single point, 4 runs (157 atoms): 369 to 795 s each on 16 vCPUs (AMD EPYC, Intel Xeon)."]}